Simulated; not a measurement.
{"formula": "LaMo2O6", "space_group": "P2_1", "property": "relaxed structure and formation energy", "method": {"name": "r²SCAN+U (U = 2.7 eV on Mo)", "program": "dft", "known_error": "On oxides and halides with a U in our tests, it missed measured formation enthalpies by 0.03 eV per atom and volumes by 1% on average. Its competing phases and elements may have used any of our builds. Put on one zero, their energies agreed within 0.13 meV per atom in nine of ten, but about one magnetic run in fifty ended in another state."}, "notes": ["DFT took every step of the relaxation. No distortion of lower symmetry was looked for, except any that an order of spins or orbitals brings, so the crystal may be unstable against one.", "The hull is built from a list of measured and predicted phases of these elements, in the same method. Most of those were relaxed by a learned potential and then loosely by DFT, which in a few left the potential's cell as it was.", "The energies of the metals with a U, and of O₂, F₂ and Cl₂, each have a shift that is fitted to measured formation enthalpies.", "A label such as Mo1 counts that element's sites, in the structure's order.", "The formation energy is relative to double hcp La, Mo's fitted energy and O₂'s fitted energy.", "Our list of phases has no other structure of this formula, so none was compared.", "Its gap is called direct or indirect in the zone of the magnetic cell, which is twice as large as the crystal's primitive cell and folds its bands.", "The gap in r²SCAN+U may be too narrow, but a U on Mo or W can also open a gap in a crystal that is really a metal.", "r²SCAN+U can choose the wrong magnetic order, or give one to a crystal that really has none.", "With a U, an order of the d orbitals can distort a crystal far more than it really does."], "caution": "Some of these results are doubtful; see the notes after them.", "structure": {"cell": {"a": 5.104, "b": 9.435, "c": 5.221, "beta": 91.21}, "sites": [["La", "2a", 0.0082, 0, 0.2521], ["Mo", "2a", 0.4919, 0.3441, 0.2457], ["Mo", "2a", 0.4941, 0.6677, 0.254], ["O", "2a", 0.2774, 0.32, 0.9374], ["O", "2a", 0.283, 0.0019, 0.8629], ["O", "2a", 0.2833, 0.5149, 0.3884], ["O", "2a", 0.2835, 0.1922, 0.4489], ["O", "2a", 0.295, 0.8241, 0.419], ["O", "2a", 0.3056, 0.6807, 0.9415]], "relaxed_in": "r²SCAN+U (U = 2.7 eV on Mo)", "before_relaxation": {"source": "a calculated one from the Alexandria database", "space_group": "P-31m", "cell": {"a": 5.412, "c": 5.118}, "sites": [["La", "1a", 0, 0, 0], ["Mo", "2d", "1/3", "2/3", 0.5], ["O", "6k", 0.3664, 0, 0.2864]]}}, "values": {"formation_energy_eV_per_atom": -2.53, "energy_above_hull_meV_per_atom": 71, "band_gap_eV": 1.54, "gap_is_direct": false, "least_direct_gap_eV": 1.58, "density_g_per_cm3": 5.64, "volume_Å3_per_atom": 13.97, "magnetic_order": "antiferromagnetic", "kind_of_order_is_decided_in_this_method": true, "net_moment_μB_per_formula_unit": 0.0, "dimensions_of_bonding": 3, "is_polar": true, "nearest_neighbours_Å": {"Mo–O": 1.88, "La–O": 2.37}, "neighbours": {"La": "6 O at 2.37 to 2.54 Å [LaO₆ octahedron, angles 83 to 98°]", "Mo1": "6 O at 1.94 to 2.11 Å [MoO₆ octahedron, angles 77 to 100°]", "Mo2": "6 O at 1.88 to 2.12 Å [MoO₆ octahedron, uneven bonds, angles 80 to 97°]", "O1, O2, O3, O4 and O5": "2 Mo at 1.92 to 2.12 Å (99 to 101° apart) and 1 La at 2.37 to 2.50 Å", "O6": "2 Mo at 1.88 and 2.11 Å (102° apart) and 1 La at 2.54 Å"}, "shortest_distances_of_other_pairs_Å": {"Mo–Mo": 3.05, "La–Mo": 3.89}, "lowest_mixture_of_other_formulas": [{"formula": "MoO2", "space_group": "P4_2/mnm", "share_of_atoms": 0.5, "formation_energy_eV_per_atom": -2.052, "structure_is_from": "the Materials Project"}, {"formula": "La2MoO6", "space_group": "I4_1/acd", "share_of_atoms": 0.5, "formation_energy_eV_per_atom": -3.151, "structure_is_from": "the Materials Project"}], "energy_above_that_mixture_meV_per_atom": 71}, "notes_on_the_results": {"notes": ["The crystal's relaxation began in space group P-31m with 9 atoms in the primitive cell, and didn't keep that symmetry.", "Through its 6 O, La shares corners with 12 Mo. Through its 6 O, each Mo shares edges with 3 Mo, and corners with 6 La.", "Started from a learned potential's guess instead, DFT relaxes the crystal into another form, which isn't clearly lower.", "Against the structure on which the magnetic orders were first compared, the lowest one's relaxation shifts atoms by up to 0.11 Å.", "Occupations of the d shells' natural orbitals, out of 1 for each spin, with U = 2.7 eV on Mo: Mo1, majority 0.97 × 2, 0.38, 0.33, 0.30 and minority 0.33, 0.31, 0.21, 0.16, 0.14; Mo2, majority 0.97, 0.41, 0.37, 0.36, 0.34 and minority 0.38, 0.36, 0.29, 0.26, 0.21.", "The electrons with a U may settle in several states, and this is the lowest that a search found in this cell. The orbitals with a U have less symmetry than the starting structure, and the atoms were free to follow.", "A U works against bonds between atoms of Mo or W, and favours moments in their place. In our tests the U stretched the Mo–Mo pairs of four halides 0.6 to 0.7 Å beyond their measured lengths, which r²SCAN alone missed by 0.2 to 0.3. It stretched two other crystals' by 0.2, and left several as they were. In this crystal, atoms of Mo or W have moments, and their polyhedra share edges or faces. Not all such neighbours really bond. But if these do, their moments, their couplings and the gap may be false, and a form with shorter bonds may be more stable. An oxide may also seem much more stable than it is: of 36 with such moments, the U lowered the energy above the hull in 28, and by over 100 meV per atom in 11."]}, "run_times": {"relaxation_and_ground_state": ["The learned potential PET-MAD, first guess at the structure, which DFT may not use (9 atoms): 10 s on 4 vCPUs (Intel Xeon).", "r²SCAN+U single point, 34 runs: from 8 s (9 atoms, 81 k-points, spin-polarised) to 8.4 min (36 atoms, 48 k-points, spin-polarised, light settings) on 4 vCPUs, summing to 40 min.", "r²SCAN+U single point, 17 runs (spin-polarised): from 10 s (18 atoms, 72 k-points, light settings) to 5.1 min (36 atoms, 96 k-points) on 16 vCPUs, summing to 11 min.", "r²SCAN+U search for the lowest filling of the orbitals, 4 runs (spin-polarised, light settings): from 42 s (36 atoms, 6 k-points) to 3.1 min (9 atoms, 3×3×3 k-mesh) on 4 vCPUs, summing to 6.2 min.", "r²SCAN+U relaxation, 8 runs (spin-polarised): from 14 s (9 atoms, 150 k-points, 2 steps) to 3.5 min (18 atoms, 36 k-points, 16 steps) on 4 vCPUs, summing to 13 min.", "r²SCAN+U relaxation, 8 runs (spin-polarised): from 16 s (9 atoms, 288 k-points, 2 steps) to 2.4 min (36 atoms, 24 k-points, 12 steps) on 16 vCPUs, summing to 10 min.", "r²SCAN+U single point, 2 runs (9 atoms): 17 s (150 k-points, light settings) and 3.2 min (81 k-points, spin-polarised) on 4 vCPUs.", "r²SCAN+U single point with band energies, 2 runs (36 atoms, 72 k-points, spin-polarised): 75 s (bands at 36 k-points) and 1.7 min (bands at 58 k-points) on 16 vCPUs (AMD EPYC).", "Together these used 11 vCPU-hours."]}}